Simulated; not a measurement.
{"formula": "BaPd6Sn4", "space_group": "P-6m2", "property": "plasma frequency and Fermi velocity", "method": {"name": "r²SCAN", "program": "The DFT code and BoltzTraP2 26.3.1", "known_error": "In our tests on 28 metals, its plasma frequencies missed the measured ones by 13% in the median and were mostly too high, most of all in the magnets Fe and FeSn, at 1.7 and 2.6 times the measured."}, "notes": ["BoltzTraP2 interpolated the bands from 528 irreducible k-points. The sums over the Fermi surface are at 300 K, without spin–orbit coupling. The plasma frequency is Drude's, unscreened. All electrons are taken to have one mean free path λ, which isn't calculated. Correlations that make electrons heavier are left out."], "structure": {"cell": {"a": 7.642, "c": 4.381}, "sites": [["Ba", "1a", 0, 0, 0], ["Pd", "3j", 0.5382, 0.4618, 0], ["Pd", "3k", 0.2075, 0.7925, 0.5], ["Sn", "1c", "1/3", "2/3", 0], ["Sn", "3k", 0.8019, 0.1981, 0.5]], "relaxed_in": "r²SCAN", "starting_structure": "a calculated one from the Alexandria database"}, "values": {"plasma_frequency_eV": 3.52, "rms_fermi_velocity_1e5_m_per_s": 4.9, "resistivity_times_mean_free_path_1e-16_ohm_m2": 21.2, "lowest_plasma_frequency_eV": 2.79, "highest_plasma_frequency_eV": 4.65, "resistivity_times_mean_free_path_along_best_axis_1e-16_ohm_m2": 13.2, "resistivity_times_mean_free_path_along_worst_axis_1e-16_ohm_m2": 30.4}, "ground_state": {"method": "r²SCAN", "program": "dft", "energy_above_hull_meV_per_atom": 27, "magnetic_order": "none"}, "notes_on_the_results": {"notes": ["The plasma frequency is 2.79 eV in the ab plane and 4.65 along c, with a root mean square of 3.52. On their own k-mesh, these sums have 0.40 states per eV and atom at the Fermi level.", "The resistivity times λ is 30.4 × 10⁻¹⁶ Ω m² in the ab plane and 13.2 along c, with a harmonic mean of 21.2."]}, "run_times": {"this_property": ["r²SCAN single point with band energies (11 atoms, 225 k-points, bands at 42 k-points): 34 s on 4 vCPUs (AMD EPYC).", "r²SCAN single point with band energies, 6 runs (11 atoms, 225 k-points): from 19 s (bands at 96 k-points) to 44 s (bands at 320 k-points) on 16 vCPUs (AMD EPYC), summing to 3.5 min.", "BoltzTraP2, band interpolation and Boltzmann transport, 4 runs (11 atoms, 7 bands): from 4 s (42 irreducible k-points) to 8 s (528 irreducible k-points) on 4 vCPUs (AMD EPYC), summing to 23 s.", "Together these used 59 vCPU-minutes."]}}